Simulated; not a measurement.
{"formula": "Mg2FeWO6", "space_group": "P1", "property": "electric field gradients and quadrupole couplings", "method": {"name": "r²SCAN+U (U = 2.5 eV on Fe and 3 eV on W)", "program": "dft", "known_error": "In our tests on 74 crystals, none a known magnet or with a U, 83 quadrupole couplings lay typically 10% from the measured ones, but small ones can be far off, and in four salts with nearly degenerate d orbitals Fe's Mössbauer splittings were mostly 1.6 to 3 times too large."}, "notes": ["The gradients are for atoms at rest. Vzz is the tensor's principal value of largest size. A coupling is the size of eQVzz/h, for the isotope's tabulated quadrupole moment Q (Stone, IAEA, INDC(NDS)-0833, 2021). A site's number counts its element's sites in the structure's order.", "Spin–orbit coupling is left out, which can move the gradients at and beside W. In our tests it moved some heavy elements' by next to nothing, and Bi's in Bi₂Se₃ by over half.", "We haven't compared a gradient at W with measurement, so the known error doesn't cover it.", "The gradients are those of the magnetic state, whose order, uneven filling of the orbitals or slight distortion can give a site a gradient or an asymmetry that the structure's symmetry forbids. Where it makes a site's atoms differ, the largest is given. An NQR line leaves out the hyperfine field of that order, which would split it.", "The remaining notes are on the crystal's structure and ground state.", "In our tests on oxides, the gap in r²SCAN with a U missed measured ones by 0.5 eV on average, and was about as often too wide as too narrow.", "r²SCAN+U can choose the wrong magnetic order, or give one to a crystal that really has none."], "caution": "Some of these results are doubtful; see the notes after them.", "structure": {"cell": {"a": 5.147, "b": 5.157, "c": 5.49, "alpha": 117.08, "beta": 91.11, "gamma": 119.55}, "sites": [["Mg", "1a", 0, 0, 0], ["Mg", "1a", 0.5005, 0.9989, 0.4988], ["Fe", "1a", 0.2173, 0.4319, 0.6424], ["W", "1a", 0.7028, 0.4068, 0.1113], ["O", "1a", 0.0721, 0.8627, 0.302], ["O", "1a", 0.3221, 0.9389, 0.8347], ["O", "1a", 0.4413, 0.5152, 0.3039], ["O", "1a", 0.6076, 0.5124, 0.8243], ["O", "1a", 0.8052, 0.2397, 0.313], ["O", "1a", 0.8954, 0.2208, 0.8297]], "relaxed_in": "r²SCAN+U (U = 2.5 eV on Fe and 3 eV on W)", "starting_structure": "a calculated one from the Alexandria database"}, "values": {"sites": {"Mg1": {"Vzz_1e21_V_per_m2": 1.08, "asymmetry": 0.13, "Vzz_axis": "at 66° to its shortest bond (to O)", "isotope": "25Mg", "quadrupole_coupling_size_MHz": 5.18, "highest_NQR_line_MHz": 1.55}, "Mg2": {"Vzz_1e21_V_per_m2": -0.58, "asymmetry": 0.55, "Vzz_axis": "towards a neighbouring O", "isotope": "25Mg", "quadrupole_coupling_size_MHz": 2.78, "highest_NQR_line_MHz": 0.791}, "Fe": {"Vzz_1e21_V_per_m2": 16.6, "asymmetry": 0.14}, "W": {"Vzz_1e21_V_per_m2": 10.1, "asymmetry": 0.54}, "O1": {"Vzz_1e21_V_per_m2": -2.2, "asymmetry": 0.82, "isotope": "17O", "quadrupole_coupling_size_MHz": 1.36, "highest_NQR_line_MHz": 0.372}, "O2": {"Vzz_1e21_V_per_m2": 4.0, "asymmetry": 0.18, "isotope": "17O", "quadrupole_coupling_size_MHz": 2.47, "highest_NQR_line_MHz": 0.738}, "O3": {"Vzz_1e21_V_per_m2": -2.3, "asymmetry": 0.92, "isotope": "17O", "quadrupole_coupling_size_MHz": 1.42, "highest_NQR_line_MHz": 0.381}, "O4": {"Vzz_1e21_V_per_m2": 4.39, "asymmetry": 0.29, "isotope": "17O", "quadrupole_coupling_size_MHz": 2.72, "highest_NQR_line_MHz": 0.802}, "O5": {"Vzz_1e21_V_per_m2": 2.31, "asymmetry": 0.93, "isotope": "17O", "quadrupole_coupling_size_MHz": 1.43, "highest_NQR_line_MHz": 0.383}, "O6": {"Vzz_1e21_V_per_m2": 4.16, "asymmetry": 0.46, "isotope": "17O", "quadrupole_coupling_size_MHz": 2.58, "highest_NQR_line_MHz": 0.745}}}, "ground_state": {"method": "r²SCAN+U", "program": "dft", "energy_above_hull_meV_per_atom": 30, "magnetic_order": "antiferromagnetic"}, "notes_on_the_results": {"notes": ["Where the asymmetry is near 1, Vzz's sign and axis say little.", "The remaining notes are on the crystal's structure and ground state.", "The lowest calculated mixture of competing phases rests on the fitted energy of Fe, with which that metal's compounds are usually off by 0.1 eV for each of its atoms, and seldom by over 0.3. Alloys and other metal-rich compounds of Fe are left out in r²SCAN+U, and one of them might lower the mixture.", "The electrons with a U may settle in several states, and this is the lowest that a search found in this cell."]}, "run_times": {"this_property": ["r²SCAN+U single point with electric field gradients (20 atoms, 196 k-points, spin-polarised): 74 s on 16 vCPUs (AMD EPYC)."]}}